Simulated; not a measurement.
{"formula": "CsCeCdSe3", "space_group": "Cmcm", "property": "relaxed structure and ground state", "method": {"name": "PBEsol", "program": "VASP 6.6.1", "in_general": "The crystal is relaxed with density functional theory in VASP, a plane-wave PAW code, using PBEsol, a GGA functional, with spin. DFT starts from a learned potential's guess (PET-MAD or PET-OMat) where that lies near the starting structure, and from the starting structure too where the guess goes far. A few collinear magnetic orders are tried wherever a moment survives, and the relaxation keeps the starting symmetry unless such an order lowers it. All this is at 0 K, for perfectly ordered crystals, without zero-point energy, spin–orbit coupling, a Hubbard U or long-range dispersion forces. VASP gives the energies, forces and stresses, and our own optimiser moves the atoms and the cell, with the stress corrected for the finite cutoff.", "caveats": ["The ground state's runs didn't search the filling of the open d or f shell, so a state of lower energy, perhaps with a gap, may have been missed."]}, "notes": ["Ce's 4f electrons are in the valence. Functionals often place such levels poorly, and we haven't tested PBEsol on them."], "caution": "Some of these results are doubtful; see the notes after them.", "structure": {"cell": {"a": 4.357, "b": 15.765, "c": 11.251}, "sites": [["Cs", "4c", 0, 0.2548, 0.25], ["Ce", "4a", 0, 0, 0], ["Cd", "4c", 0, 0.5358, 0.25], ["Se", "4c", 0, 0.9361, 0.25], ["Se", "8f", 0, 0.3781, 0.5529]], "relaxed_in": "PBEsol", "starting_structure": "a measured one from the Crystallography Open Database", "before_relaxation": {"space_group": "Cmcm", "cell": {"a": 4.388, "b": 15.758, "c": 11.424}, "sites": [["Cs", "4c", 0, 0.2578, 0.25], ["Ce", "4a", 0, 0, 0], ["Cd", "4c", 0, 0.5401, 0.25], ["Se", "4c", 0, 0.9396, 0.25], ["Se", "8f", 0, 0.3764, 0.5535]]}}, "values": {"volume_Å3_per_atom": 32.2, "density_g_per_cm3": 5.35, "formation_energy_eV_per_atom": -1.285, "band_gap_eV": 0.0, "magnetic_order": "ferromagnetic", "net_spin_moment_μB_per_formula_unit": 1.0, "largest_atomic_spin_moment_μB": 0.96}, "measured": ["Measured at 153 K: a = 4.388 Å, b = 15.758 Å and c = 11.424 Å (Mitchell et al., Inorganic Chemistry, 2003; COD 4313789). The relaxed volume is 2.2% smaller. In the measured cell, the relaxed fractional coordinates put every atom within 0.07 Å of its measured place."], "notes_on_the_results": {"notes": ["Relaxed CsCeCdSe₃: space group Cmcm, 12 atoms in the primitive cell, 32.20 Å³ per atom, 5.35 g/cm³", "Neighbours: Cs has 8 Se (2 at 3.59, 4 at 3.75 and 2 at 3.92 Å). Ce has 6 Se (4 at 2.96 and 2 at 2.99 Å) [CeSe₆ octahedron, angles 85 to 95°]. Cd has 4 Se (2 at 2.60 and 2 at 2.69 Å) [CdSe₄ tetrahedron, angles 108 to 117°]. Se1 has 2 Cd at 2.69 Å (108° apart), 2 Ce at 2.99 Å and 2 Cs at 3.59 Å. Se2 has 1 Cd at 2.60 Å, 2 Ce at 2.96 Å and 3 Cs (2 at 3.75 and 1 at 3.92 Å). The shortest Ce–Cd distance is 3.60 Å.", "Formation energy: −1.285 eV per atom, from bcc Cs (space group Im-3m), fcc Ce (space group Fm-3m), hcp Cd (space group P6_3/mmc) and trigonal Se (space group P3_121).", "Magnetism: undecided, since the lowest states are too close to rank with confidence. One has opposed spins and no net moment, and the results here are for another, which is ferromagnetic, with a net moment of 1.00 μB per formula unit (μ₀M = 0.060 T). The pairs that Se bridges at over 140° are Ce–Se–Ce at 5.63 Å (141°). The moments within atomic spheres, whose radii are about 0.4 of each atom's shortest bond and so grow with it, are Ce 0.96 μB.", "This is the lowest state found from ten collinear starts. On the structure relaxed from parallel spins, rougher runs with fewer k-points give the states these energies in meV per Ce, by the share of Ce–Ce pairs that are opposed: parallel, 0; none at 4.36 Å, none at 5.63 Å and all at 8.18 Å, +0.1; none at 4.36 Å, half at 5.63 Å and none at 8.18 Å, +0.5; none at 4.36 Å, half at 5.63 Å and all at 8.18 Å, +0.6; none at 4.36 Å, all at 5.63 Å and none at 8.18 Å, +0.9. The list leaves out further states, from +0.9 up.", "Band gap (PBEsol): none, or under 0.05 eV, as the valence and conduction bands touch or nearly do. The density of states at the Fermi level, averaged over about 0.1 eV, is 0.84 per eV per atom. Its spin polarisation is 100%, in favour of the majority spin. It is on the verge of being a half-metal, and isn't counted as one: the minority spin has a gap of 2.13 eV, with the Fermi level within 0.05 eV of its upper edge."]}, "run_times": {"this_calculation": ["VASP, PBEsol single point, 9 runs (12 atoms): from 69 s (81 k-points, light settings) to 7.1 min (144 k-points, spin-polarised) on 16 vCPUs, summing to 35 min.", "VASP, PBEsol single point, 8 runs (24 atoms, spin-polarised): from 4.3 min (40 k-points, light settings) to 26 min (80 k-points) on 32 vCPUs, summing to 87 min.", "The learned potential PET-OMat, finite-difference Hessian to precondition DFT's relaxation (12 atoms): 9 s on 4 vCPUs (Intel Xeon).", "VASP, PBEsol relaxation (12 atoms, 81 k-points, spin-polarised, 3 steps): 9.8 min on 16 vCPUs (Intel Xeon).", "VASP, PBEsol single point with band energies (12 atoms, 160 k-points, bands at 87 k-points, spin-polarised): 9.9 min on 16 vCPUs (AMD EPYC).", "Together these used 61 vCPU-hours."]}}